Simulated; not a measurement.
{"material": "amorphous Sb₂₉Ge₂₁In₁₀Se₄₀", "family": "infrared chalcogenide glasses", "design": {"base": "Se", "second": "Ge", "second_percent": 21, "third": "In", "third_percent": 10, "fourth": "Sb", "fourth_percent": 29}, "nominal_atomic_percent": {"Ge": 21.0, "In": 10.0, "Sb": 29.0, "Se": 40.0}, "method": "One cell of this glass, which learned potentials quenched from the melt and DFT then relaxed. One cell's values scatter about the glass's. The melts were cooled under a load, which was chosen to bring six trial glasses near their measured densities. So fast a quench leaves more disorder than a real glass has, and the composition may really crystallise or unmix. VASP then calculated the cells in r²SCAN+rVV10 at one k-point, without spin. A cell counts as relaxed if no force is over 0.15 eV/Å. A learned potential proposes how the ions follow a strain or a field, and directions in which it slides are pinned. That can leave one cell's modulus a fifth too high. The moduli are Voigt's averages, an upper bound. Neighbours are counted within 0.4 Å of the sum of their covalent radii but not across four-membered rings, and their means are over the atoms. The mean bond length averages each kind of bond's median. The formation energy is from the elements' crystals and molecules, whose runs had their own cutoff and k-meshes, with no correction. The electrons' responses are plain r²SCAN's. The spectrum is of independent electrons on a finer mesh, with the empty bands raised by HSE06's shift. Tauc's line is fitted where α is 100,000 to 400,000 per cm. The index is at 1550 nm, from that spectrum alone. The index leaves out the defects' absorption, below the Tauc gap or under 0.25 eV in r²SCAN. A nearly gapless cell's index can be a fifth from the others'.", "check_against_measurements": {"summary": "Against measurements on chalcogenide films and glasses, this method's mean error, and its root-mean-square error in a change, were: density 3% low and 4% (32 cases, and 1 with no value); Young's modulus 14% low and 20% (32 cases); index 7% high and 11% (18 cases); dielectric constant κ 4% high and 24% (8 cases, and 2 with no value); Tauc gap 22% low and 29% (27 cases). Over amorphous materials of all sorts, they were 1% high and 2% for 50 bond lengths, and 1% high and 13% for 53 coordination numbers. Between like materials the Tauc gap did no better than predicting no change. There were too few cases to judge dielectric constant κ. No formation energy or thermal conductivity was compared.", "properties": {"density": {"bar": "met", "least_change_taken_as_resolved": "10%"}, "Young's modulus": {"bar": "missed, with an error in a change of 20%, against a bar of 13% and 44% for predicting no change", "least_change_taken_as_resolved": "22%"}, "refractive index": {"bar": "missed, with an error in a change of 11%, against a bar of 3.5% and 22% for predicting no change", "least_change_taken_as_resolved": "13%"}, "mean bond length": {"bar": "missed, with an error in a change of 2.7% among films, against a bar of 2% and 22% for predicting no change", "least_change_taken_as_resolved": "4%"}, "mean coordination number": {"bar": "missed, with an error in a change of 13% (15% among films), against a bar of 10% and 69% for predicting no change", "least_change_taken_as_resolved": "17%"}}, "failed": {"Tauc gap, between like materials": "an error in a change of 29%, against a bar of 9% and 24% for predicting no change"}}, "atoms_in_the_cell": {"Ge": 21, "In": 10, "Sb": 30, "Se": 41}, "density_g_per_cm3": 5.417, "youngs_modulus_gpa": 30.402, "mean_coordination": 3.118, "mean_bond_length_angstrom": 2.669, "formation_energy_ev_per_atom": -0.149, "bulk_modulus_gpa": 20.484, "shear_modulus_gpa": 12.135, "failures": [], "structure_from_the_learned_potential": {"cubic_cell_side_angstrom": 14.215, "positions_angstrom": {"Ge": [[1.899, 8.214, 3.592], [13.083, 2.636, 5.506], [6.55, 11.394, 2.742], [8.153, 12.453, 4.277], [0.078, 14.051, 6.468], [8.575, 13.102, 0.272], [1.271, 7.746, 12.974], [9.318, 6.811, 0.839], [4.257, 2.681, 9.217], [2.847, 3.662, 13.756], [2.636, 6.115, 0.018], [11.942, 11.12, 5.445], [0.753, 9.787, 7.007], [9.38, 11.147, 5.924], [9.206, 10.686, 0.986], [6.641, 2.897, 8.557], [2.824, 0.44, 11.72], [1.855, 11.31, 13.079], [12.466, 10.209, 12.64], [9.069, 8.242, 3.398], [6.919, 3.384, 6.043]], "In": [[5.442, 12.141, 11.821], [10.784, 4.8, 3.357], [9.696, 0.223, 7.044], [4.121, 13.575, 4.525], [10.083, 4.264, 7.711], [6.14, 13.379, 8.064], [8.408, 3.655, 13.783], [13.26, 5.471, 10.072], [8.185, 8.855, 7.972], [5.593, 6.161, 8.566]], "Sb": [[3.277, 0.512, 1.967], [13.976, 1.1, 8.816], [10.481, 2.438, 10.615], [8.616, 1.917, 2.65], [1.836, 5.901, 6.624], [13.501, 13.906, 2.378], [0.954, 2.036, 2.754], [4.741, 2.929, 1.306], [13.374, 13.538, 11.842], [2.023, 12.303, 6.118], [12.127, 13.867, 4.927], [1.492, 13.823, 13.87], [11.007, 8.417, 8.257], [12.876, 6.363, 6.108], [2.684, 10.316, 2.147], [2.29, 13.214, 9.456], [0.397, 9.669, 0.355], [0.646, 11.689, 3.647], [6.043, 6.515, 12.487], [12.303, 4.766, 13.935], [2.577, 8.459, 10.681], [2.293, 2.982, 11.178], [8.805, 9.584, 11.411], [13.714, 8.835, 4.724], [0.684, 7.44, 8.766], [0.586, 11.175, 10.737], [11.487, 14.14, 9.601], [3.57, 8.006, 5.658], [3.564, 4.274, 3.639], [5.387, 6.537, 3.905]], "Se": [[6.174, 12.976, 1.037], [7.793, 0.94, 9.226], [10.316, 6.384, 5.475], [6.09, 3.959, 12.639], [9.552, 1.506, 12.865], [10.259, 9.14, 13.605], [7.862, 9.288, 5.346], [11.666, 6.683, 1.697], [3.96, 0.839, 7.741], [11.746, 12.393, 13.448], [5.805, 8.657, 8.843], [11.09, 2.53, 2.081], [5.413, 2.511, 4.457], [8.072, 12.028, 11.854], [10.74, 6.279, 9.655], [3.93, 6.129, 10.948], [13.176, 3.523, 7.848], [6.692, 13.965, 5.46], [10.615, 10.141, 2.852], [10.994, 10.259, 10.182], [1.227, 1.818, 5.562], [4.078, 10.388, 13.109], [12.831, 3.248, 11.489], [8.13, 4.779, 1.997], [8.369, 11.659, 8.089], [7.651, 4.823, 9.475], [9.617, 13.644, 2.839], [9.957, 5.584, 12.879], [4.738, 10.892, 4.145], [6.964, 5.793, 5.897], [9.123, 2.68, 5.194], [4.755, 7.1, 0.447], [13.475, 4.683, 4.189], [0.656, 2.855, 0.038], [3.904, 4.455, 7.494], [13.281, 6.851, 12.489], [7.223, 9.366, 1.639], [4.519, 11.687, 9.323], [1.593, 6.189, 2.217], [5.164, 0.48, 12.068], [13.06, 11.22, 7.662]]}}, "structure_relaxed_by_dft": {"cubic_cell_side_angstrom": 14.313, "positions_angstrom": {"Ge": [[1.915, 8.274, 3.656], [13.045, 2.658, 5.577], [6.479, 11.5, 2.776], [8.081, 12.54, 4.317], [0.029, 14.132, 6.448], [8.706, 13.229, 0.491], [1.364, 7.822, 13.126], [9.582, 7.037, 0.669], [4.292, 2.71, 9.305], [2.804, 3.698, 13.886], [2.69, 6.149, 0.072], [11.846, 11.111, 5.546], [0.52, 9.969, 7.04], [9.337, 11.292, 5.99], [9.206, 10.744, 1.104], [6.689, 2.943, 8.636], [2.886, 0.431, 11.737], [1.796, 11.404, 13.131], [12.836, 10.16, 12.408], [9.059, 8.231, 3.529], [6.91, 3.482, 6.152]], "In": [[5.464, 12.073, 11.868], [10.836, 4.933, 3.24], [9.679, 0.271, 6.994], [4.018, 13.851, 4.596], [10.234, 4.486, 7.665], [6.188, 13.449, 8.119], [8.71, 3.638, 13.977], [13.413, 5.631, 10.103], [8.282, 8.907, 8.056], [5.594, 6.19, 8.816]], "Sb": [[3.219, 0.492, 1.913], [14.107, 1.151, 8.817], [10.598, 2.664, 10.699], [8.542, 2.085, 2.777], [1.875, 6.048, 6.742], [13.445, 13.931, 2.361], [0.841, 1.959, 2.686], [4.683, 2.969, 1.355], [13.504, 13.626, 11.679], [1.969, 12.337, 6.081], [12.114, 13.848, 4.962], [1.4, 13.984, 13.82], [11.156, 8.573, 8.297], [13.038, 6.427, 6.069], [2.737, 10.35, 2.144], [2.35, 13.25, 9.48], [0.359, 9.733, 0.385], [0.649, 11.725, 3.572], [6.181, 6.205, 12.595], [12.473, 4.784, 13.937], [2.582, 8.661, 10.828], [2.403, 3.031, 11.278], [8.856, 9.473, 11.569], [13.733, 8.909, 4.627], [0.729, 7.631, 8.866], [0.751, 10.99, 10.661], [11.553, 0.139, 9.668], [3.659, 8.09, 5.685], [3.565, 4.299, 3.739], [5.406, 6.564, 3.971]], "Se": [[6.276, 13.093, 1.034], [7.854, 0.971, 9.229], [10.464, 6.603, 5.355], [6.361, 3.663, 12.824], [9.969, 1.568, 12.966], [10.362, 9.296, 13.767], [7.848, 9.372, 5.442], [11.867, 6.767, 1.609], [3.959, 0.835, 7.846], [11.929, 12.298, 13.19], [5.922, 8.7, 9.066], [11.08, 2.502, 2.237], [5.472, 2.581, 4.53], [8.081, 11.88, 11.995], [10.871, 6.402, 9.704], [4.108, 5.926, 11.096], [13.379, 3.57, 7.904], [6.656, 14.077, 5.505], [10.633, 10.112, 2.941], [11.008, 10.296, 10.295], [1.109, 1.797, 5.501], [4.022, 10.389, 13.205], [13.015, 3.361, 11.486], [8.226, 4.798, 2.08], [8.428, 11.735, 8.199], [7.774, 4.864, 9.514], [9.589, 13.767, 2.947], [10.081, 5.647, 12.887], [4.66, 11.085, 4.214], [6.919, 5.887, 6.037], [9.133, 2.788, 5.355], [4.905, 6.917, 0.469], [13.499, 4.684, 4.192], [0.609, 2.828, 14.28], [3.909, 4.509, 7.57], [13.455, 6.893, 12.613], [7.182, 9.471, 1.692], [4.516, 11.717, 9.342], [1.664, 6.194, 2.284], [5.211, 0.324, 12.182], [12.914, 11.343, 7.768]]}}, "run_times": ["melt and quench on a learned NEP in LAMMPS, and an anneal on PET-MAD-S 1.6, 6 runs (98 to 102 atoms): 1,141 to 1,363 s each on 4 vCPUs (AMD EPYC).", "r²SCAN+rVV10 relaxation in VASP, 6 runs (98 to 102 atoms): 619 to 1,819 s each on 16 vCPUs (AMD EPYC).", "r²SCAN response to a field in VASP, 2 runs (98 to 102 atoms): 1,917 to 2,310 s each on 16 vCPUs (AMD EPYC, Intel Xeon).", "r²SCAN+rVV10 force constants in VASP, 2 runs (98 to 102 atoms): 474 to 492 s each on 16 vCPUs (AMD EPYC, Intel Xeon).", "r²SCAN+rVV10 elastic constants in VASP, 6 runs (98 to 102 atoms): 687 to 2,176 s each on 16 vCPUs (AMD EPYC, Intel Xeon).", "HSE06 levels in VASP, 4 runs (98 to 102 atoms): 175 to 213 s each on 16 vCPUs (AMD EPYC, Intel Xeon).", "r²SCAN optical spectrum in VASP, 4 runs (98 to 102 atoms): 397 to 665 s each on 16 vCPUs (AMD EPYC).", "r²SCAN response to a field in VASP, with no result, 2 runs: 85 to 129 s each on 16 vCPUs (AMD EPYC)."]}